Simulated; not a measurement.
{"formula": "CaBiF6", "space_group": "R-3", "property": "electronic permittivity and Born charges", "method": {"name": "HSE06 perturbation theory, with the ions held, on the structure from r²SCAN, in its magnetic order", "program": "dft", "known_error": "In our tests of HSE06 on 15 magnetic insulators, beside four in which it gave no value or didn't finish, the electronic permittivity was typically 6% from the measured one, and no crystal's mean error was much over 10%, except in two compounds of Eu, whose values were 20 and 51% too high."}, "notes": ["The indices and the reflectance, at normal incidence, hold well below the gap and above the vibrations, and the polarisability is by Clausius and Mossotti's relation. A single permittivity is a mean over directions, and the single index and the reflectance follow from the mean electronic permittivity. The principal indices are listed lowest first, and the birefringence is their spread.", "Tensors have x along a and y in the plane of a and b, and a Born tensor is that of the atom at its site's listed position, with a row for each direction of the field.", "The structure's stability wasn't tested in HSE06.", "The values leave out spin–orbit coupling.", "The remaining notes are on the crystal's structure and ground state.", "r²SCAN can choose the wrong magnetic order, or give one to a crystal that really has none."], "caution": "Some of these results are doubtful; see the notes after them.", "values": {"electronic_permittivity": 2.26, "refractive_index": 1.5, "principal_refractive_indices": [1.499, 1.499, 1.515], "birefringence": 0.016, "reflectance_below_the_gap": 0.041, "electronic_polarisability_Å3_per_formula_unit": 10.0, "electronic_permittivity_tensor": [[2.25, 0, 0], [0, 2.25, 0], [0, 0, 2.29]], "born_charges_e": [{"site": "Ca", "mean": 2.68, "tensor": [[2.55, -0.42, 0], [0.42, 2.55, 0], [0, 0, 2.93]]}, {"site": "Bi", "mean": 3.95, "tensor": [[3.95, 0.19, 0], [-0.19, 3.95, 0], [0, 0, 3.96]]}, {"site": "F", "mean": -1.1, "tensor": [[-1.15, -0.38, 0.55], [-0.45, -1.01, 0.47], [0.54, 0.4, -1.15]]}]}, "structure": {"cell": {"a": 5.602, "c": 15.62}, "sites": [["Ca", "3a", 0, 0, 0], ["Bi", "3b", 0, 0, 0.5], ["F", "18f", 0.0092, 0.3774, 0.247]], "relaxed_in": "r²SCAN", "starting_structure": "a calculated one from the Materials Project"}, "ground_state": {"method": "r²SCAN", "program": "dft", "energy_above_hull_meV_per_atom": 91, "magnetic_order": "ferromagnetic", "kind_of_order_is_decided_in_this_method": false}, "notes_on_the_results": {"notes": ["Where the gap without exact exchange is narrow or closed, as it is here, HSE06's electronic permittivity can be far off. In our test on PbS, as HSE06 relaxed it, it was 24% too low.", "The remaining notes are on the crystal's structure and ground state.", "The magnetic order is undecided, since a rougher run with opposed spins, which are slight within the atomic spheres, ended near or below parallel spins and wasn't followed up.", "In r²SCAN, a gap as narrow as this crystal's is often half the real one, or less.", "By the formula's charges, its Bi has a partly filled s shell, so in the real crystal those ions may split into two valences, and have no moments. In our tests the lowest forms of BaBiO₃, SrBiO₃ and BiO₂ had two Bi sites and no moments."]}, "run_times": {"this_property": ["HSE06 single point (8 atoms, 50 k-points, spin-polarised): 10 s on 16 vCPUs (AMD EPYC).", "HSE06 DFPT permittivity and Born charges with their ground state (8 atoms, 50 k-points, further k-points of its own for the field's response, spin-polarised): 64 s on 32 vCPUs (AMD EPYC).", "Together these used 37 vCPU-minutes."]}}